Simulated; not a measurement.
{"formula": "KAlAs2O7", "space_group": "P-1", "property": "surface energy and band edges", "of": {"face": "(1 -1 0)", "termination": "2 O, with 2 O at 0.13 Å and Al at 0.56 Å beneath it as cut"}, "method": {"name": "r²SCAN on a slab, with HSE06 for the band edges that are marked so", "program": "dft", "known_error": "In our tests on ten faces, ionisation energies were on average 0.4 eV off in HSE06 and 0.8 in r²SCAN, and up to 1.1 and 1.7 too low (MgO), and seven faces' affinities 0.3 and 0.4 eV off on average, and up to 0.9 and 1.2; the surface energy is untested."}, "notes": ["The band edges are the crystal's own, and leave out the face's states in the gap.", "The cut breaks 6.6 Al–O (1.87 to 1.89 Å) and 6.6 K–O (2.83 to 3.19 Å) bonds per nm², for the two new faces together.", "The slab is bare and stoichiometric. A learned potential (PET-OMat) chose its cut and starting positions, from which r²SCAN relaxed it, with its middle held. A reconstruction may have been missed.", "The remaining notes are on the crystal's structure and ground state.", "The gap in r²SCAN is typically 20 to 30% too narrow, by our tests."], "caution": "Some of these results are doubtful; see the notes after them.", "structure": {"cell": {"a": 6.21, "b": 6.3, "c": 8.142, "alpha": 96.43, "beta": 104.74, "gamma": 102.87}, "sites": [["K", "1a", 0, 0, 0], ["K", "1b", 0, 0, 0.5], ["Al", "2i", 0.3763, 0.692, 0.2259], ["As", "2i", 0.173, 0.4678, 0.8109], ["As", "2i", 0.4872, 0.2459, 0.3357], ["O", "2i", 0.0955, 0.6909, 0.2775], ["O", "2i", 0.2153, 0.6503, 0.9865], ["O", "2i", 0.2235, 0.6282, 0.6512], ["O", "2i", 0.3191, 0.3825, 0.2198], ["O", "2i", 0.3371, 0.2898, 0.8212], ["O", "2i", 0.4216, 0.9947, 0.2203], ["O", "2i", 0.4564, 0.2468, 0.5328]], "relaxed_in": "r²SCAN", "starting_structure": "a measured one from the Crystallography Open Database", "slab": {"atoms": 110, "thickness_A": 24.3, "surface_cell": {"a": 7.8, "b": 8.14, "gamma": 107.0}}}, "values": {"surface_energy_J_per_m2": 0.72, "ionisation_energy_eV": 7.82, "electron_affinity_eV": 3.61, "ionisation_energy_hse06_eV": 8.7, "electron_affinity_hse06_eV": 3.25, "gap_at_face_eV": 3.79, "filled_surface_states_above_valence_top_eV": 0.42, "tensile_surface_stress_averaged_over_directions_N_per_m": 0.8, "outer_atoms_move_out_from_slab_middle_A": {"O": {"least": 0.02, "greatest": 0.47}}}, "ground_state": {"method": "r²SCAN", "program": "dft", "energy_above_hull_meV_per_atom": 0, "magnetic_order": "none"}, "notes_on_the_results": {"notes": ["Relaxing moves K atoms by up to 1.8 Å, so the values are of a face that has rearranged, and may no longer end as it was cut."]}, "run_times": {"this_property": ["The learned potential PET-OMat, first guess at the structure, which DFT may not use (22 atoms): 13 s on 4 vCPUs (AMD EPYC).", "The learned potential PET-OMat, screening and relaxations of candidate slabs, 3 runs (at most 128 atoms): from 4.0 min (1 face) to 20 min (15 faces) on 16 vCPUs (AMD EPYC), summing to 29 min.", "r²SCAN relaxation in a fixed cell, 5 runs (6 k-points, cell with vacuum): from 28 s (44 atoms, 5 steps) to 63 s (110 atoms, 7 steps) on 16 vCPUs, summing to 4.1 min.", "r²SCAN single point, 9 runs: from 5 s (22 atoms, 48 k-points) to 42 s (110 atoms, 9 k-points, cell with vacuum) on 16 vCPUs (AMD EPYC), summing to 3.9 min.", "r²SCAN single point, 2 runs: 15 s (22 atoms, 45 k-points) and 28 s (44 atoms, 4 k-points, cell with vacuum) on 4 vCPUs (AMD EPYC).", "r²SCAN single point with band energies, 2 runs (bands at 20 k-points, cell with vacuum): 81 s (66 atoms, 12 k-points) and 1.7 min (110 atoms, 9 k-points) on 16 vCPUs (AMD EPYC).", "r²SCAN single point with band energies, 2 runs (22 atoms, bands at 1 k-point): 9 s (18 k-points) and 12 s (30 k-points) on 4 vCPUs (AMD EPYC).", "HSE06 single point, 3 runs: from 11 s (22 atoms, 18 k-points) to 91 s (66 atoms, 4 k-points, cell with vacuum) on 16 vCPUs (AMD EPYC), summing to 2.3 min.", "Together these used 11 vCPU-hours.", "These runs were for 3 cuts of its faces together."]}}